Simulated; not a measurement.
{"material": "amorphous Al₁O₀.₆N₀.₆ on monolayer WSe₂", "family": "amorphous insulators on monolayer channels", "design": {"channel": "WSe2", "host": "Al", "guest": null, "share": 0.3, "nitrogen": 0.5}, "what": "one periodic stack of amorphous Al₁O₀.₆N₀.₆ and monolayer WSe₂, with two interfaces", "formula": "Al74W12H8N46O46Se24", "method": "A stack is periodic, with one perfect trigonal prismatic sheet of 12 formula units between the two faces of a film of the insulator. The film was melted and quenched alone by the learned potential PET-MAD, with every mass set to 25 u, and four hydrogens on each face, which extra anions balance (two H₂O in an oxide). Restraints kept it within 21 Å, the anions apart, and each hydrogen on an anion near its face. That potential, with D3's dispersion, laid the sheet on the film and set the stack's height. Then r²SCAN+rVV10 relaxed its atoms for up to about eight steps at Γ, and r²SCAN at one other k-point lined up the sheet and the film's middle by the potentials at their atoms. The insulator's edges are medians over 6 cells of the glass alone, which PET-MAD quenched and r²SCAN relaxed. They are from PBE0 with 1/ε∞ of exact exchange, in one snapshot of PET-MAD's zero-point and 300 K vibrations. The sheet is cut from the 2H crystal, as r²SCAN+rVV10 relaxes that. Its edges are the free sheet's in HSE06, each moved as spin–orbit coupling moves r²SCAN's. The code is our DFT code, but for the crystal, the spin–orbit shifts and the glass's ε∞, which are VASP's.", "check_against_measurements": {"summary": "This method failed its check, against 20 barriers for holes by photoemission on MoS₂ and WS₂ of one or more layers. A change of insulator was 1.31 eV off (root mean square), where 0.5 was allowed and predicting no change gives 1.28. The values were 1.0 eV off, and the worst, one each of TiO₂ and ZnO, 2.5 eV. Three changes of channel on silica were 0.95 eV off, against 0.57. Six conduction edges by internal photoemission were from 0.4 eV too low to 1.4 eV too high. These figures are from before hydrogen was tethered to the anions in the melt. The channel's gap, which the barrier for electrons subtracts, is unchecked, as are the density, the permittivity and the bonds.", "properties": {}}, "caveats": ["The barriers rest on the dipoles of the film's faces, which the potential and the assumed amount of hydrogen set, and the standard errors leave that out. The potential feels no long-range field, and nothing keeps a film unpolarised. So a stack's barriers are for the film's middle, between faces whose own can differ by 2 eV. An insulator that is grown on a sheet may meet it quite differently, and its screening of the sheet's gap isn't included.", "A stack has a gap if r²SCAN gives it over 0.3 eV at its one k-point. The others are averaged in, and the mean is unsound if they are the majority.", "By our own rule, a cell is partly crystallised if its cations' strongest Bragg peak is over half a perfect crystal's. Glassy ones have 0.15 to 0.4 of it, and some lie between.", "The hybrid's gaps of these glasses can miss those of real films by about 2 eV either way. Silica's is 9.9 eV against a measured 8.9 (Afanas'ev and Stesmans, 2000).", "The quick quench leaves defects in some films, such as molecules of water, or silicon with under four anions."], "this_stack": {"electron_barrier_ev": 0.585, "hole_barrier_ev": 2.35, "r2scan_gap_at_one_k_point_ev": 1.741}, "mean_of_all_stacks": {"electron_barrier_ev": 1.141, "hole_barrier_ev": 1.794, "percent_with_a_gap": 100.0}, "partly_crystallised": false, "strongest_bragg_peak_of_the_cations": 0.272, "closest_pair_across_without_hydrogen": {"atoms": "Se–O", "angstrom": 3.1}, "hydrogens_on_no_anion": 0, "oxygens_with_two_or_more_hydrogens": 0, "quench_ps": 14.4, "structure_from_learned_potential": {"lattice_angstrom": [[11.424, 0.0, 0.0], [-5.712, 9.894, 0.0], [0.0, 0.0, 27.246]], "sites_fractional": [["W", 0.1691, 0.6717, 0.0553], ["Se", 0.8369, 0.339, 0.9942], ["Se", 0.8339, 0.338, 0.1165], ["W", 0.3361, 0.0044, 0.0544], ["Se", 0.0025, 0.6716, 0.9942], ["Se", 0.0019, 0.6713, 0.1164], ["W", 0.1692, 0.1739, 0.0552], ["Se", 0.8365, 0.8395, 0.9952], ["Se", 0.8344, 0.8373, 0.1169], ["W", 0.3351, 0.5049, 0.0555], ["Se", 0.0009, 0.1731, 0.9956], ["Se", 0.0023, 0.1721, 0.117], ["W", 0.5019, 0.8385, 0.0554], ["Se", 0.1686, 0.5046, 0.9945], ["Se", 0.1694, 0.5061, 0.117], ["W", 0.5022, 0.3392, 0.0547], ["Se", 0.1679, 0.005, 0.9943], ["Se", 0.169, 0.0058, 0.1144], ["W", 0.6691, 0.6718, 0.0553], ["Se", 0.3352, 0.3394, 0.9941], ["Se", 0.3363, 0.3388, 0.1164], ["W", 0.8348, 0.0046, 0.0562], ["Se", 0.5023, 0.6715, 0.9942], ["Se", 0.5022, 0.672, 0.1163], ["W", 0.6692, 0.1714, 0.0548], ["Se", 0.3354, 0.8371, 0.9938], ["Se", 0.3355, 0.8392, 0.1163], ["W", 0.8353, 0.505, 0.0552], ["Se", 0.5024, 0.1721, 0.9935], ["Se", 0.5015, 0.1712, 0.1148], ["W", 0.0007, 0.8372, 0.0554], ["Se", 0.6696, 0.5062, 0.9938], ["Se", 0.6683, 0.5046, 0.1162], ["W", 0.0024, 0.3397, 0.0562], ["Se", 0.6694, 0.004, 0.9943], ["Se", 0.6674, 0.005, 0.1167], ["N", 0.5801, 0.4222, 0.339], ["N", 0.4988, 0.7305, 0.8379], ["Al", 0.8959, 0.1673, 0.793], ["O", 0.6749, 0.3504, 0.7818], ["O", 0.6682, 0.5794, 0.8265], ["O", 0.7819, 0.9581, 0.395], ["Al", 0.3099, 0.5421, 0.3446], ["O", 0.2702, 0.3664, 0.3476], ["Al", 0.2136, 0.2445, 0.6567], ["Al", 0.9988, 0.4593, 0.5597], ["O", 0.331, 0.0883, 0.8756], ["O", 0.6547, 0.8412, 0.5664], ["O", 0.5323, 0.4752, 0.6786], ["Al", 0.9569, 0.3017, 0.4153], ["N", 0.626, 0.0822, 0.5382], ["N", 0.9666, 0.2673, 0.3504], ["Al", 0.4504, 0.7849, 0.2897], ["Al", 0.2837, 0.5012, 0.4617], ["O", 0.656, 0.4679, 0.4557], ["Al", 0.757, 0.8855, 0.2658], ["Al", 0.0857, 0.7353, 0.5006], ["Al", 0.3652, 0.9452, 0.5969], ["O", 0.9611, 0.4396, 0.7247], ["N", 0.7647, 0.5861, 0.7363], ["Al", 0.4048, 0.456, 0.7206], ["Al", 0.7536, 0.4311, 0.3543], ["N", 0.8175, 0.3842, 0.4111], ["Al", 0.0652, 0.9767, 0.2581], ["Al", 0.5104, 0.768, 0.6056], ["Al", 0.2185, 0.9628, 0.6833], ["O", 0.0044, 0.4239, 0.6249], ["Al", 0.2618, 0.74, 0.4174], ["O", 0.1957, 0.6348, 0.8832], ["O", 0.881, 0.5937, 0.3399], ["Al", 0.1211, 0.4496, 0.7453], ["Al", 0.6056, 0.5915, 0.4669], ["Al", 0.3352, 0.2116, 0.5553], ["N", 0.7967, 0.1266, 0.6491], ["N", 0.2205, 0.6301, 0.7685], ["O", 0.3787, 0.294, 0.4278], ["Al", 0.6164, 0.6809, 0.8582], ["O", 0.75, 0.6959, 0.503], ["O", 0.7678, 0.0407, 0.2972], ["Al", 0.2093, 0.1526, 0.8607], ["N", 0.9567, 0.2641, 0.551], ["O", 0.3238, 0.8927, 0.7087], ["N", 0.5027, 0.2073, 0.2361], ["O", 0.4615, 0.6004, 0.3135], ["Al", 0.897, 0.7412, 0.7041], ["Al", 0.494, 0.4693, 0.6174], ["N", 0.2741, 0.1425, 0.6899], ["N", 0.6168, 0.6664, 0.4055], ["N", 0.6367, 0.1117, 0.3644], ["O", 0.7481, 0.7907, 0.8933], ["Al", 0.3485, 0.4833, 0.5539], ["Al", 0.8576, 0.93, 0.7663], ["Al", 0.8574, 0.4208, 0.7806], ["Al", 0.9483, 0.2405, 0.6168], ["Al", 0.1017, 0.9251, 0.7877], ["O", 0.4522, 0.5955, 0.6021], ["N", 0.9416, 0.6376, 0.4641], ["N", 0.1303, 0.1122, 0.3905], ["Al", 0.403, 0.6899, 0.7809], ["O", 0.5285, 0.8316, 0.354], ["N", 0.9089, 0.6377, 0.6515], ["Al", 0.8832, 0.0503, 0.6793], ["Al", 0.912, 0.7945, 0.4641], ["Al", 0.183, 0.0416, 0.3428], ["O", 0.4779, 0.6244, 0.7383], ["O", 0.039, 0.1569, 0.6394], ["O", 0.5428, 0.0268, 0.8298], ["O", 0.3325, 0.8957, 0.3868], ["O", 0.6161, 0.1112, 0.721], ["Al", 0.1967, 0.7778, 0.748], ["Al", 0.7953, 0.2158, 0.5215], ["N", 0.1827, 0.1782, 0.5151], ["Al", 0.6832, 0.3878, 0.5752], ["N", 0.761, 0.7642, 0.3154], ["Al", 0.3696, 0.0509, 0.2606], ["N", 0.9228, 0.8444, 0.807], ["Al", 0.6016, 0.6, 0.3364], ["N", 0.9546, 0.1009, 0.7408], ["Al", 0.1282, 0.6638, 0.8315], ["O", 0.3081, 0.3222, 0.8761], ["O", 0.2172, 0.0108, 0.225], ["Al", 0.6078, 0.7803, 0.7128], ["N", 0.3242, 0.3325, 0.5991], ["O", 0.5402, 0.1826, 0.4556], ["Al", 0.5161, 0.7485, 0.412], ["O", 0.0836, 0.8862, 0.4934], ["Al", 0.7847, 0.9995, 0.4574], ["Al", 0.5629, 0.2898, 0.2933], ["O", 0.4452, 0.3691, 0.7647], ["Al", 0.9116, 0.4702, 0.6642], ["O", 0.118, 0.1184, 0.2962], ["Al", 0.3736, 0.0037, 0.8283], ["N", 0.1244, 0.3337, 0.4484], ["N", 0.9487, 0.5779, 0.8156], ["Al", 0.3461, 0.1886, 0.7526], ["N", 0.0816, 0.6588, 0.5606], ["N", 0.0397, 0.0549, 0.8861], ["O", 0.5343, 0.8617, 0.7542], ["N", 0.815, 0.3937, 0.5318], ["Al", 0.8093, 0.4671, 0.4706], ["Al", 0.6176, 0.1719, 0.7816], ["Al", 0.88, 0.924, 0.862], ["Al", 0.6032, 0.9123, 0.8205], ["N", 0.1011, 0.8721, 0.3082], ["Al", 0.5082, 0.3214, 0.4691], ["O", 0.5308, 0.8235, 0.6656], ["N", 0.3881, 0.9194, 0.2914], ["Al", 0.9214, 0.7634, 0.3266], ["N", 0.7233, 0.3552, 0.6452], ["O", 0.954, 0.8612, 0.5764], ["Al", 0.6688, 0.1734, 0.6584], ["Al", 0.1977, 0.2119, 0.4436], ["N", 0.4342, 0.5112, 0.4942], ["O", 0.4964, 0.0358, 0.6403], ["O", 0.24, 0.7471, 0.481], ["Al", 0.8484, 0.6588, 0.8034], ["Al", 0.51, 0.1341, 0.5203], ["N", 0.9254, 0.7971, 0.397], ["Al", 0.0962, 0.215, 0.345], ["Al", 0.3931, 0.306, 0.3612], ["N", 0.3319, 0.6251, 0.411], ["N", 0.2206, 0.3656, 0.7119], ["O", 0.7378, 0.3224, 0.3038], ["N", 0.7875, 0.9892, 0.8184], ["Al", 0.0982, 0.2939, 0.5151], ["N", 0.2125, 0.8534, 0.8116], ["O", 0.6597, 0.5208, 0.6], ["Al", 0.6795, 0.9818, 0.3528], ["Al", 0.566, 0.9075, 0.5277], ["Al", 0.7117, 0.5112, 0.6665], ["Al", 0.4522, 0.0257, 0.3494], ["Al", 0.0261, 0.7534, 0.6035], ["Al", 0.7783, 0.8065, 0.382], ["O", 0.068, 0.3187, 0.7928], ["Al", 0.2483, 0.6785, 0.5408], ["Al", 0.495, 0.9467, 0.6986], ["Al", 0.9641, 0.6551, 0.3988], ["Al", 0.1277, 0.2182, 0.7582], ["N", 0.5174, 0.2966, 0.5369], ["N", 0.7918, 0.85, 0.7037], ["N", 0.8871, 0.9525, 0.4948], ["Al", 0.0483, 0.9984, 0.5254], ["O", 0.5926, 0.8701, 0.4654], ["O", 0.9082, 0.9241, 0.2353], ["N", 0.2029, 0.4985, 0.5316], ["Al", 0.2195, 0.7931, 0.325], ["N", 0.0775, 0.8433, 0.7246], ["O", 0.347, 0.049, 0.5519], ["N", 0.8129, 0.1724, 0.4562], ["N", 0.5832, 0.82, 0.2435], ["N", 0.3813, 0.1444, 0.3293], ["N", 0.261, 0.6505, 0.3055], ["Al", 0.6203, 0.4661, 0.7753], ["O", 0.1963, 0.8864, 0.6239], ["N", 0.1928, 0.119, 0.7928], ["Al", 0.7943, 0.8278, 0.5451], ["N", 0.4045, 0.8143, 0.5679], ["Al", 0.8032, 0.2111, 0.3196], ["Al", 0.6859, 0.2008, 0.4227], ["O", 0.4384, 0.1239, 0.7799], ["O", 0.1199, 0.6837, 0.3797], ["O", 0.801, 0.2452, 0.7963], ["H", 0.2075, 0.6002, 0.275], ["H", 0.5641, 0.2198, 0.2075], ["H", 0.5514, 0.7345, 0.2231], ["H", 0.2401, 0.0611, 0.1944], ["H", 0.3822, 0.121, 0.9057], ["H", 0.2611, 0.3705, 0.8827], ["H", 0.032, 0.0898, 0.9195], ["H", 0.291, 0.6646, 0.8822]]}, "structure_after_r2scan": {"lattice_angstrom": [[11.424, 0.0, 0.0], [-5.712, 9.894, 0.0], [0.0, 0.0, 27.246]], "sites_fractional": [["W", 0.2124, 0.746, 0.0543], ["Se", 0.8802, 0.4131, 0.9925], ["Se", 0.878, 0.4121, 0.1153], ["W", 0.3802, 0.079, 0.0536], ["Se", 0.046, 0.7459, 0.9925], ["Se", 0.0451, 0.7456, 0.1155], ["W", 0.2133, 0.2482, 0.054], ["Se", 0.8784, 0.9117, 0.9932], ["Se", 0.8786, 0.9121, 0.1156], ["W", 0.3794, 0.5794, 0.0549], ["Se", 0.046, 0.2472, 0.993], ["Se", 0.0458, 0.2459, 0.1156], ["W", 0.5456, 0.9122, 0.0541], ["Se", 0.213, 0.579, 0.9936], ["Se", 0.2122, 0.5796, 0.1161], ["W", 0.5456, 0.4127, 0.0539], ["Se", 0.2122, 0.0798, 0.9931], ["Se", 0.2131, 0.0807, 0.1139], ["W", 0.7124, 0.7459, 0.0541], ["Se", 0.3797, 0.4146, 0.9929], ["Se", 0.38, 0.4127, 0.1159], ["W", 0.8794, 0.0788, 0.0542], ["Se", 0.5451, 0.7449, 0.9929], ["Se", 0.5466, 0.7467, 0.1157], ["W", 0.713, 0.2458, 0.0535], ["Se", 0.3788, 0.9112, 0.9925], ["Se", 0.3796, 0.9129, 0.1156], ["W", 0.8791, 0.579, 0.0539], ["Se", 0.546, 0.2461, 0.9921], ["Se", 0.5466, 0.246, 0.1145], ["W", 0.0446, 0.9117, 0.054], ["Se", 0.7123, 0.5795, 0.9926], ["Se", 0.7123, 0.579, 0.1153], ["W", 0.0456, 0.4129, 0.0545], ["Se", 0.7127, 0.0781, 0.9925], ["Se", 0.7124, 0.0792, 0.1153], ["N", 0.5698, 0.4015, 0.3392], ["N", 0.4913, 0.7168, 0.8386], ["Al", 0.8873, 0.1526, 0.7946], ["O", 0.6661, 0.336, 0.7818], ["O", 0.6596, 0.5649, 0.8273], ["O", 0.7701, 0.9407, 0.3942], ["Al", 0.2909, 0.5199, 0.3456], ["O", 0.2612, 0.348, 0.3477], ["Al", 0.206, 0.2302, 0.6568], ["Al", 0.9888, 0.4424, 0.5597], ["O", 0.3209, 0.077, 0.875], ["O", 0.6464, 0.8264, 0.5666], ["O", 0.5241, 0.4618, 0.6785], ["Al", 0.9473, 0.2849, 0.415], ["N", 0.6163, 0.0668, 0.5381], ["N", 0.9597, 0.2517, 0.3501], ["Al", 0.4355, 0.7556, 0.2925], ["Al", 0.272, 0.4878, 0.4622], ["O", 0.6482, 0.4547, 0.4553], ["Al", 0.7421, 0.8671, 0.2651], ["Al", 0.0744, 0.7177, 0.5009], ["Al", 0.3568, 0.931, 0.5968], ["O", 0.9518, 0.4246, 0.7251], ["N", 0.7555, 0.573, 0.7367], ["Al", 0.3966, 0.4425, 0.7207], ["Al", 0.7511, 0.4186, 0.3546], ["N", 0.8108, 0.3655, 0.4107], ["Al", 0.0531, 0.9587, 0.2559], ["Al", 0.5023, 0.7536, 0.606], ["Al", 0.2107, 0.9482, 0.6832], ["O", 0.9955, 0.409, 0.6252], ["Al", 0.269, 0.7434, 0.4199], ["O", 0.1863, 0.6155, 0.8821], ["O", 0.8827, 0.5815, 0.3407], ["Al", 0.1131, 0.4359, 0.7455], ["Al", 0.5952, 0.5763, 0.4668], ["Al", 0.3265, 0.197, 0.5552], ["N", 0.7881, 0.1121, 0.6499], ["N", 0.2119, 0.6165, 0.7686], ["O", 0.3699, 0.2771, 0.4286], ["Al", 0.6092, 0.6676, 0.8594], ["O", 0.7418, 0.6808, 0.5023], ["O", 0.7595, 0.0247, 0.2965], ["Al", 0.2008, 0.1429, 0.8602], ["N", 0.946, 0.2483, 0.5513], ["O", 0.3147, 0.8773, 0.7087], ["N", 0.4943, 0.1751, 0.2401], ["O", 0.4449, 0.585, 0.3142], ["Al", 0.8882, 0.7272, 0.7046], ["Al", 0.4863, 0.455, 0.6171], ["N", 0.2674, 0.1284, 0.6895], ["N", 0.6033, 0.6478, 0.4049], ["N", 0.6307, 0.0999, 0.3619], ["O", 0.7415, 0.7765, 0.8946], ["Al", 0.339, 0.4692, 0.5541], ["Al", 0.8481, 0.9152, 0.7672], ["Al", 0.8485, 0.405, 0.7815], ["Al", 0.939, 0.2253, 0.6173], ["Al", 0.0931, 0.9117, 0.7882], ["O", 0.4433, 0.5808, 0.6025], ["N", 0.9353, 0.624, 0.4613], ["N", 0.1237, 0.0971, 0.3902], ["Al", 0.3944, 0.6758, 0.7818], ["O", 0.5205, 0.8146, 0.3539], ["N", 0.9002, 0.6229, 0.6524], ["Al", 0.8744, 0.0357, 0.6802], ["Al", 0.9023, 0.7803, 0.4632], ["Al", 0.1662, 0.0182, 0.3424], ["O", 0.4692, 0.6102, 0.7391], ["O", 0.0309, 0.1429, 0.6402], ["O", 0.5331, 0.0125, 0.8305], ["O", 0.38, 0.9107, 0.4099], ["O", 0.6065, 0.0965, 0.7214], ["Al", 0.1878, 0.7635, 0.7483], ["Al", 0.7854, 0.2002, 0.5208], ["N", 0.1732, 0.1625, 0.5152], ["Al", 0.6756, 0.3741, 0.5746], ["N", 0.7431, 0.7405, 0.3148], ["Al", 0.3551, 0.0264, 0.266], ["N", 0.9145, 0.8309, 0.8081], ["Al", 0.5842, 0.5784, 0.3365], ["N", 0.9446, 0.0861, 0.7419], ["Al", 0.1185, 0.6492, 0.8316], ["O", 0.3001, 0.3123, 0.8758], ["O", 0.2097, 0.9934, 0.2256], ["Al", 0.5989, 0.7662, 0.7133], ["N", 0.316, 0.3184, 0.5991], ["O", 0.5383, 0.1735, 0.4558], ["Al", 0.5046, 0.7332, 0.4122], ["O", 0.0736, 0.8692, 0.4931], ["Al", 0.775, 0.9819, 0.4568], ["Al", 0.5582, 0.2667, 0.2954], ["O", 0.4372, 0.3547, 0.7643], ["Al", 0.9023, 0.4548, 0.6645], ["O", 0.1047, 0.0973, 0.2959], ["Al", 0.3644, 0.99, 0.8288], ["N", 0.1147, 0.3183, 0.4489], ["N", 0.9395, 0.5632, 0.8157], ["Al", 0.3382, 0.1744, 0.7524], ["N", 0.0692, 0.6416, 0.5613], ["N", 0.0294, 0.0521, 0.8844], ["O", 0.5255, 0.8475, 0.7549], ["N", 0.8076, 0.3802, 0.5307], ["Al", 0.8022, 0.4528, 0.4686], ["Al", 0.6082, 0.1573, 0.782], ["Al", 0.8708, 0.9113, 0.8631], ["Al", 0.5939, 0.8982, 0.8214], ["N", 0.0827, 0.8497, 0.3045], ["Al", 0.5022, 0.3072, 0.4688], ["O", 0.5215, 0.8088, 0.6661], ["N", 0.3655, 0.8898, 0.2991], ["Al", 0.9046, 0.7445, 0.3246], ["N", 0.7146, 0.3411, 0.6451], ["O", 0.9444, 0.8457, 0.5763], ["Al", 0.6599, 0.159, 0.6589], ["Al", 0.1887, 0.1967, 0.4436], ["N", 0.4239, 0.499, 0.4943], ["O", 0.4872, 0.021, 0.6406], ["O", 0.2259, 0.7243, 0.4825], ["Al", 0.8398, 0.6449, 0.8043], ["Al", 0.5005, 0.1184, 0.5193], ["N", 0.9158, 0.7864, 0.3952], ["Al", 0.0866, 0.197, 0.3445], ["Al", 0.3795, 0.2813, 0.3619], ["N", 0.3182, 0.6098, 0.4105], ["N", 0.212, 0.3514, 0.712], ["O", 0.7372, 0.3128, 0.3032], ["N", 0.7777, 0.974, 0.8191], ["Al", 0.0883, 0.2774, 0.5156], ["N", 0.2032, 0.8389, 0.8119], ["O", 0.6522, 0.5068, 0.5999], ["Al", 0.6691, 0.9663, 0.3516], ["Al", 0.5562, 0.8918, 0.5276], ["Al", 0.7033, 0.4973, 0.6668], ["Al", 0.4389, 0.0015, 0.3559], ["Al", 0.0163, 0.738, 0.6039], ["Al", 0.7637, 0.7879, 0.3811], ["O", 0.0591, 0.3052, 0.7928], ["Al", 0.2373, 0.6617, 0.5421], ["Al", 0.4861, 0.9321, 0.699], ["Al", 0.9706, 0.6578, 0.3973], ["Al", 0.1179, 0.2043, 0.7584], ["N", 0.5089, 0.2818, 0.5368], ["N", 0.7834, 0.8362, 0.7041], ["N", 0.879, 0.9366, 0.4942], ["Al", 0.0399, 0.9825, 0.5249], ["O", 0.5861, 0.8513, 0.4664], ["O", 0.8932, 0.9027, 0.2352], ["N", 0.1916, 0.4817, 0.5324], ["Al", 0.1894, 0.7572, 0.3153], ["N", 0.0694, 0.8301, 0.725], ["O", 0.3386, 0.0348, 0.5518], ["N", 0.8039, 0.1546, 0.456], ["N", 0.5667, 0.8018, 0.2448], ["N", 0.3657, 0.1189, 0.3317], ["N", 0.2352, 0.6176, 0.3027], ["Al", 0.6119, 0.4523, 0.7758], ["O", 0.1873, 0.871, 0.6239], ["N", 0.1846, 0.1058, 0.7924], ["Al", 0.7854, 0.8125, 0.5447], ["N", 0.395, 0.7988, 0.5684], ["Al", 0.7967, 0.1963, 0.3191], ["Al", 0.6774, 0.1829, 0.4218], ["O", 0.429, 0.1091, 0.7801], ["O", 0.1362, 0.7094, 0.379], ["O", 0.7914, 0.2297, 0.7972], ["H", 0.1984, 0.5621, 0.2713], ["H", 0.5538, 0.1828, 0.2115], ["H", 0.5355, 0.7207, 0.222], ["H", 0.2432, 0.0533, 0.1973], ["H", 0.3757, 0.1173, 0.9038], ["H", 0.2526, 0.3598, 0.8833], ["H", 0.0219, 0.0962, 0.9157], ["H", 0.2821, 0.6478, 0.8825]]}, "definitions": "The barrier for holes is the channel's valence edge less the insulator's, and that for electrons is the insulator's conduction edge less the channel's. By our own rule, the glass's valence edge passes over one filled level for every 20 anions, which in oxides usually puts it 0.2 to 0.7 eV under the highest, and with nitrogen can put it further. Its conduction edge passes over up to as many empty levels that are spread over fewer than ten atoms.", "run_times": ["r²SCAN and HSE06 on the channel in our DFT code, 2 runs (3 to 12 atoms): 24 to 45 s each on 16 vCPUs (AMD EPYC, Intel Xeon).", "melt, quench and vibrations of the glass with PET-MAD, 6 runs (132 atoms): 2,852 to 2,933 s each on 4 vCPUs (AMD EPYC).", "r²SCAN relaxation of the glass in our DFT code, 6 runs (132 atoms): 133 to 817 s each on 16 vCPUs (AMD EPYC, Intel Xeon).", "levels of the glass in our DFT code, once with HSE06 and twice with dielectric-dependent PBE0, 6 runs (132 atoms): 118 to 254 s each on 16 vCPUs (AMD EPYC, Intel Xeon).", "melt and quench of the film with PET-MAD, 16 runs (174 atoms): 2,752 to 4,100 s each on 4 vCPUs (AMD EPYC).", "relaxation of the sheet on the film with PET-MAD and D3, 16 runs (210 atoms): 309 to 1,472 s each on 4 vCPUs (AMD EPYC, Intel Xeon).", "r²SCAN+rVV10 relaxation of the stack in our DFT code, 16 runs (210 atoms): 64 to 132 s each on 16 vCPUs (AMD EPYC, Intel Xeon)."]}